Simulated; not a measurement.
{"material": "amorphous Zn₅₈Ge₂₂In₁₄Sn₆ oxide", "nominal_atomic_percent": {"Ge": 9.36, "In": 5.96, "O": 57.45, "Sn": 2.55, "Zn": 24.68}, "how_its_cells_were_made": "The learned potential PET-MAD-S 1.6 cooled 6 melts of about 101 atoms (starting temperature 2900 to 3500 K) at 63 to 77 K/ps, with its pressure corrected to DFT's, to 45% of their starting temperature, and then to 300 K in a few ps. VASP, in r²SCAN+rVV10 without spin, then relaxed each glass's atoms and volume at 0 K. Springs kept the hot anions from pairing. So fast a quench leaves more disorder than a real glass has, and the composition may really crystallise or unmix.", "cell": "Number 6 of 6. One cell's values scatter about the glass's.", "atoms_in_the_cell": {"Ge": 10, "In": 6, "O": 58, "Sn": 2, "Zn": 25}, "structure": {"method": "A learned potential's quench, last relaxed in r²SCAN+rVV10 by our DFT code.", "cubic_cell_side_angstrom": 10.835, "positions_angstrom": {"Ge": [[1.4, 9.68, 7.29], [8.3, 10.41, 7.57], [9.08, 10.35, 4.4], [0.62, 1.46, 1.94], [3.79, 5.07, 0.46], [0.45, 4.34, 6.01], [3.28, 1.47, 3.84], [5.03, 4.72, 6.52], [9.77, 4.02, 1.2], [6.52, 6.89, 0.57]], "In": [[3.73, 7.78, 5.24], [2.88, 1.89, 6.88], [4.68, 2.24, 9.48], [5.89, 9.88, 10.23], [6.79, 3.81, 1.36], [8.5, 5.5, 6.33]], "O": [[4.97, 3.78, 0.12], [6.37, 3.69, 5.92], [0.81, 4.92, 7.72], [4.47, 8.73, 8.94], [5.28, 8.57, 6.36], [10.71, 3.02, 2.32], [9.24, 9.59, 8.8], [4.43, 0.96, 2.69], [2.23, 9.59, 2.57], [5.63, 4.66, 2.85], [4.5, 0.52, 10.46], [7.69, 6.63, 4.65], [7.3, 2.4, 2.94], [3.06, 0.48, 5.28], [8.73, 4.72, 2.45], [7.25, 5.42, 0.0], [4.88, 9.26, 1.24], [10.35, 8.87, 0.46], [3.16, 5.71, 9.78], [7.75, 10.16, 3.26], [2.66, 2.6, 9.05], [2.16, 7.67, 0.55], [4.61, 5.83, 5.25], [6.88, 7.96, 10.07], [2.06, 8.87, 5.83], [10.52, 9.47, 3.98], [10.22, 6.82, 9.32], [1.45, 4.76, 4.65], [7.22, 7.45, 2.05], [3.61, 3.91, 7.04], [0.95, 2.63, 6.42], [4.78, 6.57, 0.92], [8.25, 9.73, 5.9], [9.99, 0.49, 1.71], [7.66, 10.83, 0.26], [10.28, 1.28, 9.66], [9.41, 1.21, 4.6], [8.58, 3.02, 0.34], [1.46, 8.28, 8.35], [9.59, 3.86, 5.49], [8.68, 4.31, 8.19], [4.96, 8.03, 3.54], [2.3, 0.12, 8.1], [10.51, 6.28, 5.9], [1.51, 1.29, 3.45], [5.61, 5.56, 7.96], [8.49, 1.33, 7.36], [2.73, 4.71, 1.74], [6.67, 2.72, 9.02], [10.61, 7.0, 2.45], [7.71, 7.18, 7.41], [6.69, 10.19, 8.21], [1.75, 1.07, 0.68], [2.62, 6.91, 3.61], [10.81, 10.45, 6.66], [4.86, 1.27, 7.41], [10.82, 4.88, 0.15], [3.84, 3.03, 4.4]], "Sn": [[3.42, 8.0, 2.06], [9.59, 10.51, 10.63]], "Zn": [[0.29, 6.97, 0.31], [5.75, 7.51, 8.11], [8.81, 6.67, 2.97], [0.34, 6.95, 7.58], [9.04, 3.01, 3.82], [6.24, 9.2, 2.67], [2.47, 4.45, 8.56], [1.41, 1.24, 9.58], [6.0, 6.3, 3.69], [4.78, 10.16, 7.47], [8.67, 2.43, 9.22], [1.53, 10.16, 4.41], [5.79, 3.1, 4.02], [3.15, 4.78, 3.62], [6.93, 4.67, 9.06], [8.61, 7.72, 9.07], [10.19, 4.89, 9.16], [10.28, 1.49, 6.35], [7.87, 0.85, 1.98], [3.49, 0.12, 1.23], [7.09, 8.13, 5.77], [2.93, 7.81, 9.63], [6.62, 2.11, 7.13], [0.32, 8.94, 2.19], [0.71, 6.45, 4.0]]}}, "density": {"method": "The volume that VASP's r²SCAN+rVV10 gave after the learned potential's quench.", "known_error": "It was 4% from the measured density (root mean square) in 45 oxide glasses and dense films.", "g_per_cm3": 5.5}, "thermal_conductivity": {"method": "Calculated by the harmonic theory of Allen and Feldman, in r²SCAN+rVV10 without spin, by our plane-wave PAW DFT code. That relaxed the cell's atoms again at its volume, to 0.003 eV/Å, and found its force constants by perturbation theory, at 500 eV and Γ. They were interpolated to 4×4×4 wavevectors, with the long-ranged forces of the Born charges. A mode's diffusivity sums its couplings to the others by the heat flux, and we gave that sum's delta function a Gaussian's standard deviation of 0.95 meV, which is four spacings of the lower half of the modes. The modes have Bose–Einstein statistics, and the structure is frozen at every temperature. Anharmonicity, the long free paths of sound waves, any electrons' heat and a film's interfaces are left out.", "known_error": "It usually reads low, and it failed its check on films. For about 55 bulk oxide glasses at room temperature, it gave a median 0.8 of the measured value, and 0.65 to 1.1 for eight in ten. About a quarter of those were measured as diffusivities, which we multiplied by our own heat capacities. For 19 oxide and nitride films the median was 0.8 too, but that range was 0.5 to 1.6, and it predicted the changes between one laboratory's films no better than assuming none. In–Zn and In–Ga–Zn oxides read 0.45 to 0.75, and no oxide of Hf or Zr could be checked. Other temperatures are nearly unchecked, and the cold values can be much lower still, as Si₃N₄'s was at 100 K.", "at_300_k_w_per_m_k": 0.722, "along_x_y_and_z_at_300_k_w_per_m_k": [0.723, 0.697, 0.745], "by_temperature_w_per_m_k": {"100 K": 0.444, "150 K": 0.564, "200 K": 0.639, "250 K": 0.688, "300 K": 0.722, "400 K": 0.762, "500 K": 0.784, "600 K": 0.797}}, "dielectric_response": {"method": "Perturbation theory in r²SCAN+rVV10 by our DFT code, on a shifted 2×2×2 mesh, with the ions' part from the harmonic modes at Γ. One soft mode can dominate that part in a cell.", "known_error": "These weren't themselves checked against measurements. In 356 oxide cells both constants were a median 2% above those of a method in VASP, whose static constant erred by about 25% against measured oxides. That one was 1.6 to 1.8 times too high for five of nine films with much La or Zr, and only 0.4 to 0.6 of the four highest measured constants, those of Nb₂O₅, SrTa₂O₆, LaLuO₃ and a bismuth borate.", "electronic_dielectric_constant": 3.88, "static_dielectric_constant": 12.3, "mean_born_charges_e": {"Ge": 3.33, "In": 3.19, "O": -1.96, "Sn": 3.77, "Zn": 2.16}}, "run_times": ["r²SCAN+rVV10 relaxation, perturbation theory with a field and Allen–Feldman sums in our DFT code (101 atoms): 596 s on 16 vCPUs (AMD EPYC)."]}